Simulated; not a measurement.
{"formula": "SrSO4", "space_group": "Pnma", "property": "the elastic constants, and the bulk, shear and Young's moduli, in a hybrid", "method": {"name": "small strains in a hybrid, starting from the crystal as relaxed in B3LYP", "program": "dft", "run_in": "B3LYP", "in_general": "The crystal is strained slightly along each independent direction, in the hybrid that relaxed it and its own magnetic order. Each cell's atoms are relaxed on a coarse k-mesh, and r²SCAN's change of stress on a fine one corrects for that, except in a magnetic or correlated insulator, or where a strain nearly closes r²SCAN's gap. The moduli are Hill's means at 0 K. The DFT code relaxes the crystal and each strained cell's atoms, and gives the stresses. Our own scripts combine them and fit the constants."}, "structure": {"cell": {"a": 8.427, "b": 5.49, "c": 6.961}, "sites": [["Sr", "4c", 0.1846, 0.25, 0.1571], ["S", "4c", 0.0598, 0.25, 0.682], ["O", "4c", 0.1891, 0.25, 0.5389], ["O", "4c", 0.4031, 0.25, 0.9084], ["O", "8d", 0.0759, 0.0299, 0.8064]], "relaxed_in": "B3LYP", "starting_structure": "a measured one from the Crystallography Open Database"}, "values": {"bulk_modulus_in_GPa": null, "shear_modulus_in_GPa": null, "Young's_modulus_in_GPa": null}, "notes_on_the_results": {"notes": ["There are no elastic constants in B3LYP. The strained cells are first relaxed in r²SCAN, from the hybrid's structure. There a strain of about 1% moves atoms by up to 0.24 Å, too far for the stresses to be taken as linear in it. So in that functional, and at that lattice, the crystal is very soft along that motion, or unstable."]}, "run_times": {"this_calculation": ["r²SCAN relaxation in a fixed cell for the elastic constants, 7 runs (24 atoms, 72 k-points): from 23 s (6 steps) to 1.9 min (15 steps) on 16 vCPUs, summing to 6.0 min."]}}